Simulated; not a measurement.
{"formula": "SrLaON", "space_group": "Pmma", "property": "electric field gradients and quadrupole couplings", "method": {"name": "r²SCAN", "program": "dft", "known_error": "In our tests on 74 crystals, 83 quadrupole couplings of various elements lay typically 10% from the measured ones, and within 25% four times in five, though small ones can be far off."}, "notes": ["The gradients are for atoms at rest. Vzz is the tensor's principal value of largest size. A coupling is the size of eQVzz/h, for the isotope's tabulated quadrupole moment Q (Stone, IAEA, INDC(NDS)-0833, 2021).", "The remaining notes are on the crystal's structure and ground state.", "The gap in r²SCAN is typically 20 to 30% too narrow, by our tests."], "structure": {"cell": {"a": 5.213, "b": 4.547, "c": 7.022}, "sites": [["Sr", "2e", 0.25, 0, 0.1787], ["La", "2f", 0.25, 0.5, 0.6779], ["O", "2e", 0.25, 0, 0.8217], ["N", "2f", 0.25, 0.5, 0.3483]], "relaxed_in": "r²SCAN", "starting_structure": "a calculated one from the Open Quantum Materials Database"}, "values": {"sites": {"Sr": {"Vzz_1e21_V_per_m2": -2.72, "asymmetry": 0.09, "isotope": "87Sr", "quadrupole_coupling_size_MHz": 20.1, "highest_NQR_line_MHz": 3.34}, "La": {"Vzz_1e21_V_per_m2": 11.6, "asymmetry": 0.61, "isotope": "139La", "quadrupole_coupling_size_MHz": 57.5, "highest_NQR_line_MHz": 11.8}, "O": {"Vzz_1e21_V_per_m2": -0.53, "asymmetry": 0.74, "isotope": "17O", "quadrupole_coupling_size_MHz": 0.329, "highest_NQR_line_MHz": 0.091}, "N": {"Vzz_1e21_V_per_m2": -1.26, "asymmetry": 0.49, "Vzz_axis": "along a", "isotope": "14N", "quadrupole_coupling_size_MHz": 0.622, "highest_NQR_line_MHz": 0.543}}}, "ground_state": {"method": "r²SCAN", "program": "dft", "energy_above_hull_meV_per_atom": 91, "magnetic_order": "none"}, "notes_on_the_results": {"notes": ["By Löwdin's projections, N's p orbital along the axis of Vzz holds 1.40 electrons, and the two across it 1.38 each on average. These counts move charge from anions to cations, so they compare only between sites with like neighbours, and to about 0.03 electron. In our tests an imbalance of under 0.2 electron followed the gradient poorly."]}, "run_times": {"this_property": ["r²SCAN single point with electric field gradients (8 atoms, 240 k-points): 18 s on 4 vCPUs (Intel Xeon).", "r²SCAN single point (8 atoms, 240 k-points): 22 s on 4 vCPUs (Intel Xeon).", "Together these used 2.7 vCPU-minutes."]}}